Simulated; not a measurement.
{"material": "amorphous Si₂N₂O", "defect": "Re in place of Si", "method": "These results are calculated by density functional theory, in the hybrid HSE06 unless a key names another functional. The film is modelled by 6 periodic cells, with no surface, which were chosen from 32 for a low energy, a wide gap and few dangling bonds. First the learned potential PET-MAD-S 1.6 quenched 1 from the melt at about 60 K/ps, with springs to keep hot anions from pairing; learned NEP potentials quenched 5 from the melt at about 4 K/ps and a chosen density, with springs against gas molecules, and the learned PET-MAD-S 1.6 annealed those. r²SCAN then aged each by keeping whichever of over 100 local disturbances lowered it, and r²SCAN+rVV10 relaxed it to zero stress. Plain r²SCAN then relaxed its atoms once more. Each site is a random Si atom of a cell. The film only relaxes about the defect, and isn't melted or annealed with it, so an impurity that was there during growth may be bonded otherwise. Our plane-wave PAW DFT code relaxed each charge at fixed volume and spin, first in r²SCAN (500 eV) from distorted starts and from the neighbouring charges' structures, and then in HSE06 (450 eV) from the best of those, at the k-point (¼, ¼, ¼), with Γ too for the band edges. Spin–orbit coupling and zero-point motion are left out. Charged cells have Kumagai and Oba's correction, and vertical levels that of Gake et al., both in our own code, with the film's dielectric constants from perturbation theory in r²SCAN, at Γ in one to three of its cells.", "known_error": "In our tests, mostly on vacancies, H and main-group guests in oxides and nitrides, a site's thermodynamic level in HSE06 moved by 0.05 eV in VASP at the same structures (root mean square), by 0.2 in a cell four times as large, and by 0.2 with 60% more starts, which moved a mean of six sites by 0.1. Most hardly moved, and a few by 1 eV or more. Those starts moved HSE06's vertical levels by 0.4 eV, and formation energies in both HSE06 and r²SCAN by 0.2, apart from two sites in Si₃N₄. Where we compared them, HSE06's gaps of such cells lay from about 1.5 eV under measured ones (SiO₂ and AlN) to about 1 over (Nb₂O₅), so whether a level near an edge is in a real film's gap isn't settled.", "check_against_measurements": "We found no measured level of an identified defect in an amorphous nitride. In HSE06, eleven vertical levels in amorphous oxides were 0.9 eV from measured absorption, photoemission and detrapping energies (root mean square), which misses our bar of 0.6, though an absorption also has the attraction that these leave out. The error in a change was 1.2 eV, against 2.1 for predicting none. HSE06's thermodynamic levels in two silicate glasses failed against redox potentials in melts: under 80% of pairs were in order, and changes were worse than predicting none. A melt compensates each charge and these cells don't, and the errors follow the defect's charge, by about 1 eV for each unit.", "definitions": "A level is the Fermi level at which two relaxed charges are equal in energy, whatever barrier lies between them. A vertical level keeps the atoms of its first charge, and has no attraction between electron and hole. Each method's edges are its own highest filled and lowest empty levels of the same cell with nothing added. They can be tail states, and they and the film's own traps can lie on the miscoordinated atoms that a fast quench leaves. U is the level at which a charge gains an electron less that at which it loses one. It is given only at sites where every carrier is on or beside the defect, and the spin on the Re changes in both steps with no bond between anions made or broken, so its mean needn't be the difference of the mean levels. A carrier counts as spread if under about half of it lies in a sphere of 15 atoms' volume. So small a cell can't hold a shallow, hydrogen-like state. A state with no unpaired electron is spin-restricted. Each method has its own state of each charge, which is the lowest that it found, except that one with a spread carrier has to be 0.7 eV lower to count, and one with a carrier trapped elsewhere 0.5 eV. Charges that weren't tried can be lower, as the film itself can trap further carriers. A bond is any contact within 0.45 Å of the covalent radii's sum that no third atom bridges at over 80°. Formation energies have the Fermi level at the method's own valence edge, and exchange atoms with hcp Re and Si. They leave out what the glass itself gained, where undoing the defect shows a gain. If the Re held all the change, its formal valence would be the charge plus 4. An atom's spin or share is that in its Voronoi cell.", "charges_tried": ["+2", "+1", "0", "−1"], "charges_left_out_as_too_large_for_the_cell": ["+3"], "site": "6 of 6", "place_angstrom": [7.42, 0.81, 9.34], "bonds_of_the_Si_that_was_there_in_r2scan": "N at 1.72, N at 1.72, N at 1.75, N at 1.79 Å", "the_host_cells_atoms_by_number_of_bonds_in_r2scan": {"N": {"3": 44}, "O": {"2": 20, "3": 2}, "Si": {"4": 42, "5": 2}}, "structure_before_relaxing_made_from_the_r2scan_host": {"lattice_angstrom": [[10.602, 0.083, -0.054], [0.084, 11.062, -0.032], [-0.054, -0.032, 10.816]], "positions_angstrom": {"N1": [1.18, 4.73, 6.43], "N2": [1.58, 5.72, 3.87], "N3": [7.95, 3.45, 2.6], "N4": [6.39, 2.63, 0.89], "N5": [0.71, 10.54, 4.69], "N6": [7.68, 6.04, 6.36], "N7": [5.09, 1.87, 3.32], "N8": [0.5, 0.35, 10.41], "N9": [1.75, 10.67, 7.6], "N10": [3.73, 3.99, 5.15], "N11": [10.57, 3.55, 3.62], "N12": [10.17, 7.51, 6.52], "N13": [0.47, 1.92, 6.33], "N14": [1.13, 6.64, 10.46], "N15": [5.77, 1.3, 9.47], "N16": [9.42, 2.08, 1.14], "N17": [5.32, 9.5, 9.59], "N18": [10.58, 5.58, 1.64], "N19": [3.13, 9.51, 5.32], "N20": [6.38, 7.42, 2.72], "N21": [7.07, 0.59, 7.64], "N22": [2.62, 10.17, 10.61], "N23": [6.09, 7.38, 8.45], "N24": [8.04, 8.15, 4.47], "N25": [5.72, 9.97, 3.44], "N26": [0.22, 8.9, 9.09], "N27": [7.38, 8.5, 0.16], "N28": [8.34, 10.9, 10.56], "N29": [8.08, 9.09, 7.98], "N30": [3.73, 8.57, 7.42], "N31": [8.54, 4.3, 10.58], "N32": [3.04, 10.73, 2.77], "N33": [9.77, 10.49, 6.89], "N34": [2.86, 6.34, 1.61], "N35": [1.71, 4.02, 0.22], "N36": [4.87, 0.29, 1.04], "N37": [4.46, 8.61, 1.33], "N38": [9.27, 6.07, 4.09], "N39": [8.59, 10.11, 2.65], "N40": [3.58, 7.42, 9.87], "N41": [3.68, 2.65, 10.72], "N42": [8.71, 1.93, 9.42], "N43": [9.44, 1.37, 3.97], "N44": [8.12, 6.32, 1.61], "O45": [0.46, 10.69, 2.09], "O46": [4.87, 2.58, 7.28], "O47": [5.35, 7.4, 5.78], "O48": [2.03, 2.79, 8.4], "O49": [5.41, 4.29, 3.02], "O50": [7.57, 10.56, 5.29], "O51": [3.0, 5.02, 9.05], "O52": [4.33, 0.14, 7.2], "O53": [5.16, 5.25, 7.16], "O54": [7.67, 3.92, 7.96], "O55": [6.46, 3.69, 5.6], "O56": [5.51, 6.3, 0.45], "O57": [1.63, 7.01, 8.02], "O58": [2.65, 6.65, 5.86], "O59": [9.03, 3.58, 5.77], "O60": [1.61, 8.43, 3.27], "O61": [1.81, 1.58, 1.53], "O62": [2.93, 3.52, 2.62], "O63": [3.9, 7.56, 3.81], "O64": [10.26, 3.92, 8.35], "O65": [10.0, 8.79, 0.72], "O66": [9.3, 6.73, 10.06], "Si67": [0.99, 6.46, 6.71], "Si68": [0.83, 3.27, 7.41], "Si69": [1.46, 5.56, 0.87], "Si70": [4.6, 0.22, 2.77], "Si71": [0.49, 0.11, 6.39], "Si72": [4.19, 3.35, 3.59], "Si73": [10.58, 5.25, 3.33], "Si74": [7.97, 6.9, 3.22], "Si75": [5.02, 3.87, 6.34], "Si76": [5.09, 8.48, 2.91], "Si77": [1.33, 10.3, 9.33], "Si78": [4.08, 7.1, 0.64], "Si79": [2.56, 2.9, 1.18], "Si80": [10.09, 2.6, 5.0], "Si81": [8.82, 3.58, 9.04], "Si82": [8.55, 9.61, 0.88], "Si83": [2.66, 3.58, 9.68], "Si84": [7.76, 4.31, 6.38], "Si85": [2.15, 9.88, 3.95], "Si86": [10.47, 7.86, 10.28], "Si87": [4.6, 8.18, 8.77], "Si88": [8.03, 3.11, 0.84], "Si89": [3.24, 10.12, 6.94], "Si90": [9.8, 8.94, 7.67], "Si91": [5.43, 1.14, 7.81], "Si92": [4.38, 9.95, 0.17], "Si93": [2.38, 5.04, 5.22], "Si94": [8.05, 10.49, 6.83], "Si95": [1.72, 11.09, 1.07], "Si96": [9.41, 2.57, 2.75], "Si97": [3.81, 7.97, 5.78], "Si98": [6.9, 8.67, 9.28], "Si99": [6.31, 2.99, 2.57], "Si100": [2.34, 6.48, 9.31], "Si101": [8.84, 7.02, 5.48], "Si102": [10.1, 10.91, 3.35], "Si103": [6.14, 6.57, 6.96], "Si104": [2.43, 7.05, 3.11], "Si105": [5.16, 1.74, 0.12], "Si106": [7.42, 9.69, 3.92], "Si107": [9.22, 5.72, 0.52], "Si108": [6.75, 7.16, 1.07], "Si109": [9.57, 1.02, 10.62], "Re110": [7.42, 0.81, 9.34]}}, "gap_in_hse06_ev": 4.62, "gap_in_r2scan_ev": 3.67, "levels": [{"charges": "+2/+1", "above_valence_edge_in_hse06_ev": 0.75, "below_conduction_edge_in_hse06_ev": 3.87, "above_valence_edge_in_r2scan_ev": 0.17, "notes_on_hse06": ["Here a carrier lies mainly on the film's atoms beyond the defect's first neighbours at charge +2, in a trap that the film has anyway or that the defect made."]}, {"charges": "+1/0", "above_valence_edge_in_hse06_ev": 1.24, "below_conduction_edge_in_hse06_ev": 3.38, "above_valence_edge_in_r2scan_ev": 0.76}, {"charges": "0/−1", "above_valence_edge_in_hse06_ev": 2.7, "below_conduction_edge_in_hse06_ev": 1.92, "above_valence_edge_in_r2scan_ev": 2.18}], "vertical_levels": [{"from_charge": "+1", "to_charge": "0", "above_valence_edge_in_hse06_ev": 1.96, "below_conduction_edge_in_hse06_ev": 2.66}, {"from_charge": "0", "to_charge": "+1", "above_valence_edge_in_hse06_ev": 0.54, "below_conduction_edge_in_hse06_ev": 4.08}, {"from_charge": "0", "to_charge": "−1", "above_valence_edge_in_hse06_ev": 3.41, "below_conduction_edge_in_hse06_ev": 1.21}, {"from_charge": "−1", "to_charge": "0", "above_valence_edge_in_hse06_ev": 1.88, "below_conduction_edge_in_hse06_ev": 2.74}], "u_by_charge_in_hse06_ev": {"0": 1.46}, "states_in_hse06": [{"charge": "+2", "unpaired_electrons": 1, "carriers": "some trapped elsewhere in the film", "lowest_of_the_charges_tried_at_fermi_levels": "below 0.75 eV", "formation_energy_in_r2scan_ev": 2.3, "correction_included_in_hse06_ev": 1.27, "bonds_of_the_added_Re": "N at 1.89, N at 1.90, N at 1.95, N at 2.02, N at 2.16, Si at 2.61 Å", "atoms_with_most_spin": [{"atom": "N32", "spin": 0.81, "from_the_added_atom_angstrom": 5.6, "bonds": "Si at 1.72, Si at 1.73 Å"}], "unpaired_electrons_tried_in_either_method": [1], "starts": {"HSE06": 2, "r²SCAN": 19}, "largest_force_ev_per_angstrom": 0.009, "relaxed_positions_of_atoms_that_moved_over_0.15_angstrom": {"N3": [8.11, 3.75, 2.26], "N7": [5.37, 1.97, 3.3], "N8": [0.29, 0.4, 10.15], "N12": [10.38, 7.5, 6.31], "N14": [0.78, 6.47, 10.34], "N15": [5.58, 0.96, 9.54], "N16": [9.35, 1.93, 1.07], "N17": [5.01, 9.48, 9.85], "N18": [10.45, 5.41, 1.76], "N19": [3.07, 9.39, 5.41], "N21": [6.84, -0.09, 7.91], "N22": [2.36, 10.2, 10.64], "N27": [7.13, 8.83, 0.4], "N28": [8.34, 10.73, 10.64], "N29": [8.28, 8.68, 7.34], "N32": [3.29, 10.96, 3.42], "N34": [2.6, 6.38, 1.57], "N36": [4.68, 0.31, 1.16], "N37": [4.19, 8.64, 1.5], "N40": [3.43, 7.42, 9.92], "N42": [8.44, 2.09, 9.53], "N44": [8.11, 6.56, 1.56], "O46": [5.18, 2.5, 7.27], "O49": [5.47, 4.37, 2.87], "O56": [5.4, 6.46, 0.5], "O58": [2.77, 6.54, 5.93], "O61": [1.88, 1.45, 1.51], "O62": [3.02, 3.38, 2.66], "O65": [9.93, 8.65, 0.68], "O66": [8.8, 7.3, 9.49], "Si67": [1.12, 6.4, 6.63], "Si69": [1.21, 5.5, 0.85], "Si70": [4.8, 0.33, 2.92], "Si72": [4.36, 3.36, 3.56], "Si77": [1.23, 10.26, 9.22], "Si78": [3.9, 7.13, 0.7], "Si82": [8.6, 9.52, 1.07], "Si86": [10.23, 7.83, 10.11], "Si87": [4.63, 8.11, 8.91], "Si88": [8.03, 2.85, 0.31], "Si90": [10.02, 8.88, 7.4], "Si91": [5.46, 1.0, 7.84], "Si92": [4.04, 9.96, 0.38], "Si94": [8.07, 10.33, 6.8], "Si95": [1.32, 11.23, 0.76], "Si96": [9.45, 2.63, 2.6], "Si98": [7.58, 8.16, 8.81], "Si99": [6.44, 3.15, 2.38], "Si100": [2.18, 6.46, 9.35], "Si107": [8.84, 5.12, 1.21], "Si108": [6.64, 7.31, 1.11], "Si109": [9.35, 1.01, 10.41], "Re110": [6.6, -0.67, 9.84]}}, {"charge": "+1", "unpaired_electrons": 0, "carriers": "on or beside the defect", "lowest_of_the_charges_tried_at_fermi_levels": "above 0.75 eV and below 1.24 eV", "formation_energy_in_r2scan_ev": 2.46, "correction_included_in_hse06_ev": 0.44, "bonds_of_the_added_Re": "N at 1.89, N at 1.90, N at 1.95, N at 2.03, N at 2.19, Si at 2.60 Å", "other_minima": [{"uncorrected_energy_over_this_in_hse06_ev": 0.1, "unpaired_electrons": 2, "carriers": "some trapped elsewhere in the film"}], "unpaired_electrons_tried_in_either_method": [0, 2], "starts": {"HSE06": 2, "r²SCAN": 20}, "largest_force_ev_per_angstrom": 0.013, "relaxed_positions_of_atoms_that_moved_over_0.15_angstrom": {"N3": [8.1, 3.75, 2.27], "N7": [5.33, 1.96, 3.27], "N8": [0.29, 0.39, 10.17], "N12": [10.37, 7.5, 6.31], "N14": [0.78, 6.49, 10.34], "N15": [5.58, 0.99, 9.51], "N16": [9.33, 1.94, 1.07], "N17": [5.01, 9.49, 9.85], "N18": [10.44, 5.42, 1.77], "N19": [3.04, 9.36, 5.43], "N21": [6.84, -0.09, 7.91], "N22": [2.37, 10.21, 10.65], "N27": [7.13, 8.82, 0.41], "N28": [8.33, 10.73, 10.66], "N29": [8.29, 8.68, 7.35], "N32": [3.23, 10.89, 3.15], "N34": [2.6, 6.39, 1.58], "N37": [4.23, 8.62, 1.49], "N40": [3.43, 7.4, 9.92], "N42": [8.45, 2.09, 9.53], "N44": [8.09, 6.56, 1.57], "O46": [5.18, 2.48, 7.23], "O49": [5.46, 4.36, 2.87], "O55": [6.55, 3.76, 5.5], "O56": [5.4, 6.44, 0.5], "O58": [2.78, 6.53, 5.93], "O65": [9.93, 8.66, 0.68], "O66": [8.8, 7.31, 9.49], "Si67": [1.12, 6.4, 6.63], "Si69": [1.21, 5.53, 0.85], "Si70": [4.71, 0.3, 2.9], "Si72": [4.34, 3.36, 3.55], "Si78": [3.91, 7.12, 0.71], "Si82": [8.6, 9.53, 1.08], "Si86": [10.23, 7.84, 10.11], "Si87": [4.63, 8.11, 8.91], "Si88": [8.03, 2.86, 0.31], "Si90": [10.02, 8.88, 7.4], "Si91": [5.46, 0.99, 7.82], "Si92": [4.05, 9.97, 0.41], "Si94": [8.08, 10.33, 6.79], "Si95": [1.34, 11.23, 0.79], "Si96": [9.44, 2.63, 2.61], "Si98": [7.57, 8.18, 8.83], "Si99": [6.42, 3.14, 2.38], "Si100": [2.18, 6.47, 9.34], "Si107": [8.83, 5.12, 1.22], "Si108": [6.62, 7.31, 1.13], "Si109": [9.35, 1.0, 10.43], "Re110": [6.58, -0.65, 9.85]}}, {"charge": "0", "unpaired_electrons": 1, "carriers": "on or beside the defect", "lowest_of_the_charges_tried_at_fermi_levels": "above 1.24 eV and below 2.70 eV", "formation_energy_in_r2scan_ev": 3.22, "bonds_of_the_added_Re": "N at 1.93, N at 1.94, N at 2.04, N at 2.04, N at 2.17, Si at 2.50 Å", "atoms_with_most_spin": [{"atom": "Re110", "spin": 0.72}, {"atom": "N28", "spin": 0.1, "from_the_added_atom_angstrom": 1.9, "bonds": "Si at 1.72, Si at 1.73, Re at 1.93 Å"}], "unpaired_electrons_tried_in_either_method": [1, 3], "starts": {"HSE06": 1, "r²SCAN": 18}, "largest_force_ev_per_angstrom": 0.013, "relaxed_positions_of_atoms_that_moved_over_0.15_angstrom": {"N3": [8.1, 3.74, 2.28], "N7": [5.34, 1.96, 3.29], "N8": [0.31, 0.42, 10.17], "N12": [10.39, 7.5, 6.31], "N14": [0.77, 6.48, 10.33], "N15": [5.52, 0.94, 9.5], "N17": [5.01, 9.48, 9.87], "N18": [10.44, 5.41, 1.78], "N19": [3.02, 9.33, 5.45], "N21": [6.87, -0.09, 7.89], "N22": [2.37, 10.2, 10.67], "N27": [7.16, 8.83, 0.45], "N28": [8.4, 10.73, 10.71], "N29": [8.3, 8.66, 7.27], "N30": [3.85, 8.54, 7.53], "N32": [3.24, 10.92, 3.24], "N34": [2.6, 6.4, 1.59], "N36": [4.74, 0.31, 1.14], "N37": [4.21, 8.64, 1.5], "N40": [3.43, 7.4, 9.93], "N42": [8.46, 2.08, 9.55], "N44": [8.09, 6.55, 1.59], "O46": [5.17, 2.46, 7.23], "O49": [5.46, 4.36, 2.86], "O50": [7.63, 10.71, 5.27], "O56": [5.4, 6.46, 0.51], "O58": [2.79, 6.51, 5.95], "O65": [9.95, 8.61, 0.7], "O66": [8.8, 7.32, 9.46], "Si67": [1.12, 6.4, 6.63], "Si69": [1.21, 5.53, 0.86], "Si70": [4.7, 0.3, 2.92], "Si72": [4.35, 3.35, 3.55], "Si75": [5.15, 3.77, 6.32], "Si78": [3.91, 7.14, 0.72], "Si82": [8.63, 9.53, 1.09], "Si86": [10.22, 7.84, 10.11], "Si87": [4.65, 8.12, 8.94], "Si88": [8.04, 2.85, 0.32], "Si90": [10.03, 8.88, 7.4], "Si91": [5.46, 0.96, 7.83], "Si92": [4.06, 9.98, 0.39], "Si94": [8.09, 10.33, 6.77], "Si95": [1.35, 11.24, 0.79], "Si96": [9.45, 2.64, 2.62], "Si98": [7.57, 8.2, 8.78], "Si99": [6.43, 3.13, 2.38], "Si100": [2.18, 6.46, 9.35], "Si107": [8.83, 5.11, 1.23], "Si108": [6.63, 7.33, 1.14], "Si109": [9.36, 0.99, 10.45], "Re110": [6.67, -0.72, 9.82]}}, {"charge": "−1", "unpaired_electrons": 2, "carriers": "on or beside the defect", "lowest_of_the_charges_tried_at_fermi_levels": "above 2.70 eV", "formation_energy_in_r2scan_ev": 5.4, "correction_included_in_hse06_ev": 0.08, "bonds_of_the_added_Re": "N at 2.00, N at 2.01, N at 2.09, N at 2.09, N at 2.19, Si at 2.46 Å", "atoms_with_most_spin": [{"atom": "Re110", "spin": 1.48}, {"atom": "N28", "spin": 0.17, "from_the_added_atom_angstrom": 2.0, "bonds": "Si at 1.67, Si at 1.70, Re at 2.00 Å"}, {"atom": "N17", "spin": 0.11, "from_the_added_atom_angstrom": 2.0, "bonds": "Si at 1.66, Si at 1.70, Re at 2.01 Å"}], "other_minima": [{"uncorrected_energy_over_this_in_hse06_ev": 0.0, "unpaired_electrons": 0}], "unpaired_electrons_tried_in_either_method": [0, 2, 4], "starts": {"HSE06": 2, "r²SCAN": 27}, "largest_force_ev_per_angstrom": 0.022, "relaxed_positions_of_atoms_that_moved_over_0.15_angstrom": {"N3": [8.1, 3.76, 2.31], "N7": [5.35, 1.96, 3.28], "N8": [0.38, 0.5, 10.14], "N12": [10.38, 7.51, 6.31], "N14": [0.74, 6.48, 10.33], "N15": [5.5, 0.92, 9.51], "N17": [4.91, 9.48, 9.83], "N18": [10.43, 5.42, 1.78], "N19": [3.01, 9.33, 5.45], "N20": [6.27, 7.41, 2.84], "N21": [6.92, -0.03, 7.86], "N22": [2.35, 10.19, 10.69], "N27": [7.14, 8.89, 0.54], "N28": [8.51, 10.74, 10.7], "N29": [8.3, 8.67, 7.23], "N32": [3.24, 10.95, 3.26], "N34": [2.58, 6.41, 1.59], "N36": [4.73, 0.31, 1.14], "N37": [4.2, 8.64, 1.52], "N39": [8.71, 10.12, 2.76], "N40": [3.41, 7.36, 9.92], "N42": [8.48, 2.1, 9.55], "N44": [8.08, 6.56, 1.6], "O46": [5.16, 2.43, 7.24], "O49": [5.47, 4.36, 2.87], "O50": [7.67, 10.74, 5.25], "O56": [5.41, 6.49, 0.51], "O58": [2.77, 6.5, 5.95], "O65": [9.93, 8.58, 0.72], "O66": [8.78, 7.35, 9.44], "Si67": [1.11, 6.4, 6.62], "Si69": [1.19, 5.54, 0.86], "Si70": [4.71, 0.31, 2.91], "Si72": [4.36, 3.36, 3.56], "Si73": [10.55, 5.3, 3.48], "Si75": [5.14, 3.75, 6.34], "Si78": [3.9, 7.15, 0.71], "Si82": [8.66, 9.58, 1.09], "Si86": [10.2, 7.85, 10.11], "Si87": [4.61, 8.13, 8.93], "Si88": [8.04, 2.84, 0.3], "Si90": [10.03, 8.89, 7.41], "Si91": [5.5, 0.92, 7.85], "Si92": [4.06, 9.97, 0.37], "Si95": [1.36, 11.27, 0.79], "Si96": [9.46, 2.66, 2.61], "Si98": [7.54, 8.25, 8.75], "Si99": [6.43, 3.13, 2.38], "Si100": [2.15, 6.45, 9.35], "Si101": [8.8, 7.17, 5.58], "Si107": [8.81, 5.12, 1.24], "Si108": [6.63, 7.36, 1.16], "Si109": [9.4, 1.0, 10.44], "Re110": [6.67, -0.78, 9.9]}}]}